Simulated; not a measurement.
{"formula": "IrTeSe", "space_group": "P3m1", "property": "orbital make-up of the electronic states", "method": {"name": "r²SCAN+rVV10, with Löwdin's projections of the states", "program": "our DFT code", "known_error": "In our tests on 61 crystals, our DFT code and VASP agreed within 0.05 eV on a centre and 1 point on a share nine times in ten, but another choice of orbitals often changes a share by 10 to 60% of itself, and typically moves a centre by 0.1 eV, or by 0.3 for an early metal's d and 0.7 for a metal's p."}, "notes": ["Our DFT code projects the states on free atoms' orbitals, made orthogonal by Löwdin's method, and our own script averages over energy, so counts and shares are approximate.", "A shell's centre is the mean energy of the middle 80% of its filled states, over all its element's atoms, and its marks are the means around their 10% and 90% points. Its count includes its share of the bonds, so a formally empty shell has one too.", "Energies are from the Fermi level, and states are counted down to −12 eV, or −17 for Te 5s, Te 5p and Se 4p. A shell may have gaps between its marks, so its centre is a mean and needn't be a level. Weight in a distant band can pull a mark far out, and the centre too.", "Densities of states are of both spins, and are converged to about 5%, except beside narrow peaks and in dips. Those at the Fermi level are averaged over about 0.1 eV, so beside a steep edge they take in its tail.", "The rest of the states lies in shells that aren't named, such as most elements' outer s, or in no orbital, as between the atoms. Most metals' empty p shells aren't projected on, so their neighbours' counts and shares take in part of that weight.", "These states are calculated without spin–orbit coupling, which would split Ir 5d, Se 4p and Te 5p."], "values": {"filled_shells": {"Ir 5d": {"electrons_per_atom": 7.9, "centre_eV": -2.65, "lower_mark_eV": -5.2, "upper_mark_eV": -0.7}, "Te 5s": {"electrons_per_atom": 1.8, "centre_eV": -11.5, "lower_mark_eV": -12.5, "upper_mark_eV": -6.7}, "Te 5p": {"electrons_per_atom": 3.9, "centre_eV": -3.42, "lower_mark_eV": -6.0, "upper_mark_eV": -0.6}, "Se 4p": {"electrons_per_atom": 4.3, "centre_eV": -3.6, "lower_mark_eV": -5.9, "upper_mark_eV": -0.6}}, "states_at_the_fermi_level_per_eV_per_atom": 0.65, "mean_states_per_eV_per_atom_in_ranges_from_the_fermi_level": {"−1.5 to 0 eV": 0.91, "−0.3 to 0 eV": 0.8, "0 to 0.3 eV": 0.43, "0 to 1.5 eV": 0.22}, "shares_at_the_fermi_level_percent": {"Se 4p": 35, "Ir 5d": 32, "Te 5p": 28, "Te 5s": 1, "the rest": 4}, "states_at_the_fermi_level_per_eV_per_atom_of_its_element": {"Ir 5d": 0.63, "Te 5s": 0.016, "Te 5p": 0.55, "Se 4p": 0.68}}, "structure": {"cell": {"a": 3.811, "c": 5.243}, "sites": [["Ir", "1a", 0, 0, 0], ["Te", "1b", "1/3", "2/3", 0.2719], ["Se", "1c", "2/3", "1/3", 0.7625]], "relaxed_in": "r²SCAN+rVV10", "starting_structure": "a calculated one from the Alexandria database"}, "ground_state": {"method": "r²SCAN+rVV10", "program": "our DFT code", "energy_above_hull_meV_per_atom": 96, "magnetic_order": "none"}, "repeats": [{"of": "the analysis of the shells", "report": ["Our own script projected VASP's r²SCAN+rVV10 states of our DFT code's structure on free atoms' orbitals, made orthogonal by Löwdin's method, so counts and shares are approximate.", "Filled states per atom, of the shells that this analysis covers, with their centre, and in brackets their mean energies around the 10% and the 90% mark: Ir 5d, 7.9 electrons at −2.65 eV (−5.17 to −0.73); Te 5s, 1.8 electrons at −11.50 eV (−12.46 to −6.76); Te 5p, 3.9 electrons at −3.41 eV (−5.99 to −0.62); Se 4p, 4.3 electrons at −3.59 eV (−5.91 to −0.58).", "Energies are from the Fermi level, and states are counted down to −12 eV, or −17 for Te 5s, Te 5p and Se 4p. A shell may have gaps between its marks, and a little weight in a distant band can pull either one far out."]}, {"of": "the analysis of the Fermi level", "report": ["Our own script projected VASP's r²SCAN+rVV10 states of our DFT code's structure on free atoms' orbitals, made orthogonal by Löwdin's method, so counts and shares are approximate.", "States at the Fermi level, per eV and per atom of each element: Ir 5d 0.631, Te 5s 0.016, Te 5p 0.553 and Se 4p 0.681. So the states there are 32% Ir 5d, 1% Te 5s, 28% Te 5p, 35% Se 4p and 4% in other orbitals.", "All the states, of both spins, per eV and atom: 0.653 at the Fermi level. Below it they average 0.799 over 0.3 eV and 0.915 over 1.5 eV, and above it 0.426 and 0.222.", "Within 1.5 eV of the Fermi level, and averaged over about 0.1 eV, that density is highest (1.59) at the lower end of that range. It is lowest (0.026) at +1.45 eV."]}], "notes_on_the_results": {"notes": ["Within 1.5 eV of the Fermi level the density of states, per eV and atom and averaged over about 0.1 eV, is highest (1.58) at the lower end of that range. Within 1.5 eV of the Fermi level it is lowest (0.026) at +1.45 eV."]}, "run_times": {"this_property": ["Our DFT code, r²SCAN+rVV10 single point with density of states (3 atoms, 847 k-points, 5,200-point k-mesh for the density of states): 70 s on 4 vCPUs (Intel Xeon)."]}}